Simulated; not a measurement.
{"formula": "Sr3MoN4", "space_group": "Pmn2_1", "property": "band gap", "method": {"name": "HSE06, without phonons or spin–orbit coupling, but for the values that name the coupling", "program": "dft", "known_error": "In our tests on 150 semiconductors to which it gave 1 to 4 eV, HSE06 missed the measured gap by 0.3 eV on average, and was up to about 1 eV too narrow in ionic ones."}, "notes": ["HSE06's band edges were sought on its k-mesh, at points where the ground state's bands lie at or near their edges, and where its own levels pointed to a narrower gap. So a place that symmetry doesn't fix is usually taken from those bands, and is only rough.", "Coordinates of k are in the reciprocal axes of the conventional cell."], "caution": "The crystal's structure or ground state is in some doubt; see the notes after the results.", "values": {"band_gap_eV": 3.19, "gap_type": "indirect", "valence_top_at": "zone-boundary point k = (0, 0.5, 0)", "conduction_bottom_at": "near k = (0, 0.2, 0)", "least_direct_gap_eV": 3.31, "least_direct_gap_at": "near k = (0, 0.3, 0)", "band_gap_with_spin_orbit_eV": 3.19}, "structure": {"cell": {"a": 7.936, "b": 6.904, "c": 5.628}, "sites": [["Sr", "2a", 0, 0.1429, 0], ["Sr", "4b", 0.243, 0.3257, 0.4991], ["Mo", "2a", 0, 0.8208, 0.4624], ["N", "2a", 0, 0.0871, 0.5393], ["N", "2a", 0, 0.8157, 0.1368], ["N", "4b", 0.2021, 0.6922, 0.5465]], "relaxed_in": "r²SCAN", "starting_structure": "a calculated one from the Alexandria database"}, "ground_state": {"method": "r²SCAN", "program": "dft", "energy_above_hull_meV_per_atom": 59, "band_gap_eV": 2.51, "magnetic_order": "none"}, "notes_on_the_results": {"notes": ["At their nearest, the two edges' k-points lie 0.27 Å⁻¹ apart.", "Spin–orbit coupling doesn't change the gap in r²SCAN on this structure, and so is taken not to change HSE06's.", "The remaining notes are on the crystal's structure and ground state.", "The crystal lies 59 meV per atom above another structure of this formula, a measured one (COD 8101306) in space group C2/c."]}, "run_times": {"this_property": ["HSE06 single point with band energies (16 atoms, 36 k-points, bands at 8 k-points): 22 s on 16 vCPUs (AMD EPYC).", "r²SCAN+SOC single point with band energies (16 atoms, 36 k-points, with a search for the band edges over many further k-points): 57 s on 16 vCPUs (AMD EPYC).", "Together these used 21 vCPU-minutes.", "Of these, the runs added for a study of the band edges with spin–orbit coupling (methods run: r²SCAN+SOC) used 15 vCPU-minutes.", "A calculation may also rest on runs that weren't added for it."]}}